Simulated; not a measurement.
{"formula": "YRhNpO6", "space_group": "P-31c", "property": "electric field gradients and quadrupole couplings", "method": {"name": "r²SCAN+U (U = 1 eV on Np)", "program": "dft", "known_error": "In our tests on 74 crystals, none a known magnet or with a U, 83 quadrupole couplings lay typically 10% from the measured ones, but small ones can be far off, and in four salts with nearly degenerate d orbitals Fe's Mössbauer splittings were mostly 1.6 to 3 times too large."}, "notes": ["The gradients are for atoms at rest. Vzz is the tensor's principal value of largest size. A coupling is the size of eQVzz/h, for the isotope's tabulated quadrupole moment Q (Stone, IAEA, INDC(NDS)-0833, 2021).", "Spin–orbit coupling is left out, which can move the gradients at and beside Np. In our tests it moved some heavy elements' by next to nothing, and Bi's in Bi₂Se₃ by over half.", "The gradients are those of the magnetic state, whose order, uneven filling of the orbitals or slight distortion can give a site a gradient or an asymmetry that the structure's symmetry forbids. Where it makes a site's atoms differ, the largest is given. An NQR line leaves out the hyperfine field of that order, which would split it.", "The remaining notes are on the crystal's structure and ground state.", "The ground state's moments on neptunium are the spins alone, without the orbital moments that spin–orbit coupling brings. The real moments on neptunium, and their order, may be quite different, or they may vanish.", "r²SCAN+U can choose the wrong magnetic order, or give one to a crystal that really has none."], "caution": "The crystal's structure or ground state is in some doubt; see the notes after the results.", "values": {"sites": {"Y": {"Vzz_1e21_V_per_m2": -4.62, "asymmetry": 0.0}, "Rh": {"Vzz_1e21_V_per_m2": -3.84, "asymmetry": 0.0}, "Np": {"Vzz_1e21_V_per_m2": null}, "O": {"Vzz_1e21_V_per_m2": 7.19, "asymmetry": 0.71, "Vzz_axis": "at 13° to its shortest bond (to Rh)", "isotope": "17O", "quadrupole_coupling_size_MHz": 4.45, "highest_NQR_line_MHz": 1.23}}}, "structure": {"cell": {"a": 5.226, "c": 10.115}, "sites": [["Y", "2b", 0, 0, 0], ["Rh", "2c", "1/3", "2/3", 0.25], ["Np", "2d", "2/3", "1/3", 0.25], ["O", "12i", 0.0079, 0.3505, 0.1366]], "relaxed_in": "r²SCAN+U (U = 1 eV on Np)", "starting_structure": "a calculated one from the Alexandria database"}, "ground_state": {"method": "r²SCAN+U", "program": "dft", "energy_above_hull_meV_per_atom": 51, "magnetic_order": "antiferromagnetic", "kind_of_order_is_decided_in_this_method": false}, "notes_on_the_results": {"notes": ["In 10²¹ V/m², Vzz comes out as +17.0 (asymmetry 0.00) at Np. That isn't given as a value, since the f shell may be partly filled, and this calculation can't be relied on for which of its orbitals are filled.", "By Löwdin's projections, O's p orbital along the axis of Vzz holds 1.51 electrons, and the two across it 1.65 each on average. These counts move charge from anions to cations, so they compare only between sites with like neighbours, and to about 0.03 electron. In our tests an imbalance of under 0.2 electron followed the gradient poorly.", "The remaining notes are on the crystal's structure and ground state.", "The magnetic order is undecided, since the lowest states are too close to rank with confidence.", "The electrons with a U may settle in several states, and this is the lowest that a search found in this cell."]}, "run_times": {"this_property": ["r²SCAN+U single point with electric field gradients (18 atoms, 196 k-points, spin-polarised): 42 s on 16 vCPUs (Intel Xeon).", "r²SCAN+U single point (18 atoms, 196 k-points, spin-polarised): 51 s on 16 vCPUs (Intel Xeon).", "Together these used 25 vCPU-minutes."]}}